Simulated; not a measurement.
{"series": "Guests making the same hops into vacancies of amorphous W₂C: hop 4, between sites of W", "what_changes": "the guest", "about": "These values are gathered from the members' own records, and the series may have further members that aren't given here. A pair of members is compared in the methods that have both. The methods disagree on it if two put it in opposite orders, each by more than any stated margin, and it's otherwise too close to tell if one is within that margin. Signs are counted likewise. A percentage is null where the mean size is within the margin. Agreement between methods doesn't show that they're right.", "quantities": [{"quantity": "the energy of putting the guest on that site, against both elements, in eV", "methods_and_checks": ["Plane-wave PAW DFT, on paths that a learned potential proposed, in cells of 100 to 120 atoms that learned potentials quenched. The other methods are single points on them, and PBEsol's and RPBE's are scaled to their own volumes. This sort of host hasn't been checked. In metallic glasses, changes between guests in the main method's mean activation over the host's own atom missed those in measured activation energies of diffusion by 105% of their size. Sites differ, and one guest's barriers in one host scatter by a median 60% of their mean."], "members": [{"member": "Li", "r²SCAN": -0.34, "PBEsol": 0.07, "RPBE": -0.16}, {"member": "Be", "r²SCAN": 0.5, "PBEsol": 0.65, "RPBE": 0.45}, {"member": "B", "r²SCAN": 1.6, "PBEsol": 1.71, "RPBE": 1.5}, {"member": "Na", "r²SCAN": 1.45, "PBEsol": 2.0, "RPBE": 1.86}, {"member": "Mg", "PBEsol": 0.46, "RPBE": 0.34}, {"member": "Al", "r²SCAN": 0.05, "PBEsol": 0.18}, {"member": "Si", "r²SCAN": 1.02, "PBEsol": 0.86, "RPBE": 0.93}, {"member": "P", "r²SCAN": 1.18, "PBEsol": 1.15, "RPBE": 1.14}, {"member": "K", "r²SCAN": 3.34, "PBEsol": 3.73, "RPBE": 3.96}, {"member": "Ti", "r²SCAN": -1.82, "PBEsol": -1.64, "RPBE": -1.6}, {"member": "V", "r²SCAN": -1.06, "PBEsol": -0.9, "RPBE": -0.94}, {"member": "Cr"}, {"member": "Mn"}, {"member": "Fe"}, {"member": "Co"}, {"member": "Ni"}, {"member": "Cu", "r²SCAN": 0.84, "PBEsol": 1.07, "RPBE": 0.93}, {"member": "Zn", "r²SCAN": 0.92, "PBEsol": 1.17, "RPBE": 1.08}, {"member": "Ga", "r²SCAN": 1.1, "PBEsol": 1.19, "RPBE": 1.16}, {"member": "Ge", "r²SCAN": 1.66, "PBEsol": 1.62, "RPBE": 1.62}, {"member": "Y", "r²SCAN": -0.26, "PBEsol": -0.03, "RPBE": 0.03}, {"member": "Zr", "r²SCAN": -1.33, "PBEsol": -1.17, "RPBE": -1.13}, {"member": "Nb", "r²SCAN": -1.07, "PBEsol": -0.93, "RPBE": -0.93}, {"member": "Mo", "r²SCAN": -0.23, "PBEsol": -0.19, "RPBE": -0.21}, {"member": "Ru", "r²SCAN": 0.44, "PBEsol": 0.46, "RPBE": 0.38}, {"member": "Rh", "r²SCAN": 0.44, "PBEsol": 0.46, "RPBE": 0.4}, {"member": "Pd", "r²SCAN": 1.02, "PBEsol": 1.12, "RPBE": 1.08}, {"member": "Ag", "r²SCAN": 2.17, "PBEsol": 2.31, "RPBE": 2.29}, {"member": "In", "r²SCAN": 2.07, "PBEsol": 2.29, "RPBE": 2.36}, {"member": "Sn", "r²SCAN": 2.36, "PBEsol": 2.46, "RPBE": 2.45}, {"member": "Sb", "r²SCAN": 2.89, "PBEsol": 2.84, "RPBE": 2.87}, {"member": "La", "r²SCAN": 0.84, "PBEsol": 0.94, "RPBE": 1.09}, {"member": "Hf", "r²SCAN": -1.44, "PBEsol": -1.25, "RPBE": -1.18}, {"member": "Re", "r²SCAN": 0.41, "PBEsol": 0.44, "RPBE": 0.4}, {"member": "Ir", "r²SCAN": 0.8, "PBEsol": 0.8, "RPBE": 0.73}, {"member": "Pt", "r²SCAN": 1.17, "PBEsol": 1.18, "RPBE": 1.12}, {"member": "Au", "r²SCAN": 2.3, "PBEsol": 2.41, "RPBE": 2.36}, {"member": "Bi", "r²SCAN": 3.74, "PBEsol": 3.67, "RPBE": 3.7}]}, {"quantity": "the guest's binding to the vacancy, positive where they attract, in eV", "methods_and_checks": ["Plane-wave PAW DFT, on paths that a learned potential proposed, in cells of 100 to 120 atoms that learned potentials quenched. The other methods are single points on them, and PBEsol's and RPBE's are scaled to their own volumes. This sort of host hasn't been checked. In metallic glasses, changes between guests in the main method's mean activation over the host's own atom missed those in measured activation energies of diffusion by 105% of their size. Sites differ, and one guest's barriers in one host scatter by a median 60% of their mean."], "members": [{"member": "Li", "r²SCAN": 0.01, "PBEsol": 0.09, "RPBE": 0.07}, {"member": "Be", "r²SCAN": 0.37, "PBEsol": 0.32, "RPBE": 0.28}, {"member": "B", "note": "The guest's places with and without the vacancy are 1.3 Å apart, so the difference between two sites might count as binding."}, {"member": "Na", "note": "Its record lists a doubt.", "r²SCAN": 0.24, "PBEsol": 0.33, "RPBE": 0.32}, {"member": "Mg", "r²SCAN": 0.38, "PBEsol": 0.44, "RPBE": 0.4}, {"member": "Al", "note": "The pair falls from its start with hardly any barrier, so that is no resting place."}, {"member": "Si", "note": "The guest's places with and without the vacancy are 2.7 Å apart, so the difference between two sites would count as binding."}, {"member": "P", "note": "The guest's places with and without the vacancy are 2.6 Å apart, so the difference between two sites would count as binding."}, {"member": "K", "note": "The guest's places with and without the vacancy are 1.0 Å apart, so the difference between two sites might count as binding."}, {"member": "Ti", "r²SCAN": 0.13, "RPBE": 0.12}, {"member": "V", "r²SCAN": 0.03, "PBEsol": 0.0, "RPBE": 0.03}, {"member": "Cr"}, {"member": "Mn"}, {"member": "Fe"}, {"member": "Co"}, {"member": "Ni"}, {"member": "Cu", "note": "The guest's places with and without the vacancy are 2.2 Å apart, so the difference between two sites would count as binding."}, {"member": "Zn", "note": "The guest's places with and without the vacancy are 2.3 Å apart, so the difference between two sites would count as binding."}, {"member": "Ga", "note": "The guest's places with and without the vacancy are 2.6 Å apart, so the difference between two sites would count as binding."}, {"member": "Ge", "note": "The guest's places with and without the vacancy are 2.7 Å apart, so the difference between two sites would count as binding."}, {"member": "Y", "note": "Its record lists a doubt.", "r²SCAN": 0.74, "PBEsol": 0.82, "RPBE": 0.75}, {"member": "Zr", "r²SCAN": 0.44, "PBEsol": 0.43, "RPBE": 0.37}, {"member": "Nb", "r²SCAN": 0.1, "PBEsol": 0.09, "RPBE": 0.08}, {"member": "Mo", "r²SCAN": 0.03, "PBEsol": 0.03, "RPBE": 0.03}, {"member": "Ru", "r²SCAN": 0.09, "PBEsol": 0.02, "RPBE": 0.07}, {"member": "Rh", "r²SCAN": 0.18, "PBEsol": 0.1, "RPBE": 0.16}, {"member": "Pd", "note": "The guest's places with and without the vacancy are 2.2 Å apart, so the difference between two sites would count as binding."}, {"member": "Ag", "note": "The guest's places with and without the vacancy are 2.2 Å apart, so the difference between two sites would count as binding."}, {"member": "In", "note": "The guest's places with and without the vacancy are 2.3 Å apart, so the difference between two sites would count as binding."}, {"member": "Sn", "note": "The guest's places with and without the vacancy are 2.4 Å apart, so the difference between two sites would count as binding."}, {"member": "Sb", "note": "The guest's places with and without the vacancy are 2.3 Å apart, so the difference between two sites would count as binding."}, {"member": "La", "note": "Its record lists a doubt.", "r²SCAN": 2.22, "PBEsol": 2.16, "RPBE": 2.18}, {"member": "Hf", "r²SCAN": 0.33, "PBEsol": 0.34, "RPBE": 0.31}, {"member": "Re", "r²SCAN": 0.06, "PBEsol": 0.06, "RPBE": 0.07}, {"member": "Ir", "r²SCAN": 0.2, "RPBE": 0.17}, {"member": "Pt", "note": "The guest's places with and without the vacancy are 2.4 Å apart, so the difference between two sites would count as binding."}, {"member": "Au", "note": "The guest's places with and without the vacancy are 2.2 Å apart, so the difference between two sites would count as binding."}, {"member": "Bi", "note": "The guest's places with and without the vacancy are 1.5 Å apart, so the difference between two sites might count as binding."}]}, {"quantity": "the hop's barrier, in eV", "methods_and_checks": ["Plane-wave PAW DFT, on paths that a learned potential proposed, in cells of 100 to 120 atoms that learned potentials quenched. The other methods are single points on them, and PBEsol's and RPBE's are scaled to their own volumes. This sort of host hasn't been checked. In metallic glasses, changes between guests in the main method's mean activation over the host's own atom missed those in measured activation energies of diffusion by 105% of their size. Sites differ, and one guest's barriers in one host scatter by a median 60% of their mean."], "members": [{"member": "Li", "note": "The guest hardly rests at its start, as its path rises by under 0.05 eV, on the band or in the single points."}, {"member": "Be", "r²SCAN": 0.07, "PBEsol": 0.06, "RPBE": 0.07}, {"member": "B", "note": "Its record lists a doubt.", "r²SCAN": 0.41, "PBEsol": 0.37, "RPBE": 0.4}, {"member": "Na", "note": "Its record lists a doubt.", "RPBE": 0.07}, {"member": "Mg", "note": "The guest hardly rests at its start, as its path rises by under 0.05 eV, on the band or in the single points."}, {"member": "Al", "note": "The guest hardly rests at its start, as its path rises by under 0.05 eV, on the band or in the single points."}, {"member": "Si", "note": "From both sites the guest relaxed to within 1 Å of one place, so it makes no hop between them."}, {"member": "P", "note": "From both sites the guest relaxed to within 1 Å of one place, so it makes no hop between them."}, {"member": "K", "note": "From both sites the guest relaxed to within 1 Å of one place, so it makes no hop between them."}, {"member": "Ti", "r²SCAN": 0.26, "PBEsol": 0.28, "RPBE": 0.29}, {"member": "V", "r²SCAN": 0.44, "PBEsol": 0.53, "RPBE": 0.53}, {"member": "Cr"}, {"member": "Mn"}, {"member": "Fe"}, {"member": "Co"}, {"member": "Ni"}, {"member": "Cu", "note": "From both sites the guest relaxed to within 1 Å of one place, so it makes no hop between them."}, {"member": "Zn", "note": "From both sites the guest relaxed to within 1 Å of one place, so it makes no hop between them."}, {"member": "Ga", "note": "From both sites the guest relaxed to within 1 Å of one place, so it makes no hop between them."}, {"member": "Ge", "note": "From both sites the guest relaxed to within 1 Å of one place, so it makes no hop between them."}, {"member": "Y", "note": "Its record lists a doubt.", "r²SCAN": 0.52, "PBEsol": 0.57, "RPBE": 0.47}, {"member": "Zr", "r²SCAN": 0.47, "PBEsol": 0.53, "RPBE": 0.46}, {"member": "Nb", "r²SCAN": 0.34, "PBEsol": 0.37, "RPBE": 0.36}, {"member": "Mo", "r²SCAN": 0.55, "PBEsol": 0.54, "RPBE": 0.57}, {"member": "Ru", "r²SCAN": 0.44, "PBEsol": 0.48, "RPBE": 0.45}, {"member": "Rh", "r²SCAN": 0.19, "PBEsol": 0.26, "RPBE": 0.21}, {"member": "Pd", "note": "From both sites the guest relaxed to within 1 Å of one place, so it makes no hop between them."}, {"member": "Ag", "note": "From both sites the guest relaxed to within 1 Å of one place, so it makes no hop between them."}, {"member": "In", "note": "From both sites the guest relaxed to within 1 Å of one place, so it makes no hop between them."}, {"member": "Sn", "note": "From both sites the guest relaxed to within 1 Å of one place, so it makes no hop between them."}, {"member": "Sb", "note": "From both sites the guest relaxed to within 1 Å of one place, so it makes no hop between them."}, {"member": "La", "note": "From both sites the guest relaxed to within 1 Å of one place, so it makes no hop between them."}, {"member": "Hf", "r²SCAN": 0.44, "PBEsol": 0.49, "RPBE": 0.43}, {"member": "W", "r²SCAN": 0.66, "PBEsol": 0.6, "RPBE": 0.65}, {"member": "Re", "r²SCAN": 0.6, "PBEsol": 0.55, "RPBE": 0.61}, {"member": "Ir", "r²SCAN": 0.23, "PBEsol": 0.29, "RPBE": 0.24}, {"member": "Pt", "note": "From both sites the guest relaxed to within 1 Å of one place, so it makes no hop between them."}, {"member": "Au", "note": "From both sites the guest relaxed to within 1 Å of one place, so it makes no hop between them."}, {"member": "Bi", "note": "From both sites the guest relaxed to within 1 Å of one place, so it makes no hop between them."}]}, {"quantity": "the energy of forming the vacancy beside the guest and making the hop, over that for the host's own atom, in eV", "methods_and_checks": ["Plane-wave PAW DFT, on paths that a learned potential proposed, in cells of 100 to 120 atoms that learned potentials quenched. The other methods are single points on them, and PBEsol's and RPBE's are scaled to their own volumes. This sort of host hasn't been checked. In metallic glasses, changes between guests in the main method's mean activation over the host's own atom missed those in measured activation energies of diffusion by 105% of their size. Sites differ, and one guest's barriers in one host scatter by a median 60% of their mean."], "members": [{"member": "Li", "note": "The guest hardly rests at its start, as its path rises by under 0.05 eV, on the band or in the single points."}, {"member": "Be", "r²SCAN": -0.96, "PBEsol": -0.86, "RPBE": -0.86}, {"member": "B", "note": "The guest's places with and without the vacancy are 1.3 Å apart, so the difference between two sites might count as binding."}, {"member": "Na", "note": "Its record lists a doubt.", "r²SCAN": -0.79, "PBEsol": -0.82, "RPBE": -0.9}, {"member": "Mg", "note": "The guest hardly rests at its start, as its path rises by under 0.05 eV, on the band or in the single points."}, {"member": "Al", "note": "The guest hardly rests at its start, as its path rises by under 0.05 eV, on the band or in the single points."}, {"member": "Si", "note": "From both sites the guest relaxed to within 1 Å of one place, so it makes no hop between them."}, {"member": "P", "note": "From both sites the guest relaxed to within 1 Å of one place, so it makes no hop between them."}, {"member": "K", "note": "From both sites the guest relaxed to within 1 Å of one place, so it makes no hop between them."}, {"member": "Ti", "r²SCAN": -0.53, "PBEsol": -0.43, "RPBE": -0.48}, {"member": "V", "r²SCAN": -0.25, "PBEsol": -0.07, "RPBE": -0.15}, {"member": "Cr"}, {"member": "Mn"}, {"member": "Fe"}, {"member": "Co"}, {"member": "Ni"}, {"member": "Cu", "note": "From both sites the guest relaxed to within 1 Å of one place, so it makes no hop between them."}, {"member": "Zn", "note": "From both sites the guest relaxed to within 1 Å of one place, so it makes no hop between them."}, {"member": "Ga", "note": "From both sites the guest relaxed to within 1 Å of one place, so it makes no hop between them."}, {"member": "Ge", "note": "From both sites the guest relaxed to within 1 Å of one place, so it makes no hop between them."}, {"member": "Y", "note": "Its record lists a doubt.", "r²SCAN": -0.88, "PBEsol": -0.85, "RPBE": -0.93}, {"member": "Zr", "r²SCAN": -0.63, "PBEsol": -0.5, "RPBE": -0.57}, {"member": "Nb", "r²SCAN": -0.42, "PBEsol": -0.33, "RPBE": -0.37}, {"member": "Mo", "r²SCAN": -0.14, "PBEsol": -0.1, "RPBE": -0.12}, {"member": "Ru", "r²SCAN": -0.31, "PBEsol": -0.14, "RPBE": -0.27}, {"member": "Rh", "r²SCAN": -0.65, "PBEsol": -0.45, "RPBE": -0.61}, {"member": "Pd", "note": "From both sites the guest relaxed to within 1 Å of one place, so it makes no hop between them."}, {"member": "Ag", "note": "From both sites the guest relaxed to within 1 Å of one place, so it makes no hop between them."}, {"member": "In", "note": "From both sites the guest relaxed to within 1 Å of one place, so it makes no hop between them."}, {"member": "Sn", "note": "From both sites the guest relaxed to within 1 Å of one place, so it makes no hop between them."}, {"member": "Sb", "note": "From both sites the guest relaxed to within 1 Å of one place, so it makes no hop between them."}, {"member": "La", "note": "From both sites the guest relaxed to within 1 Å of one place, so it makes no hop between them."}, {"member": "Hf", "r²SCAN": -0.55, "PBEsol": -0.45, "RPBE": -0.53}, {"member": "Re", "r²SCAN": -0.12}, {"member": "Ir", "r²SCAN": -0.63, "PBEsol": -0.42, "RPBE": -0.58}, {"member": "Pt", "note": "From both sites the guest relaxed to within 1 Å of one place, so it makes no hop between them."}, {"member": "Au", "note": "From both sites the guest relaxed to within 1 Å of one place, so it makes no hop between them."}, {"member": "Bi", "note": "From both sites the guest relaxed to within 1 Å of one place, so it makes no hop between them."}]}]}